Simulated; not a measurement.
{"formula": "CuPtO2", "space_group": "Pmmm", "property": "magnetic ground state among collinear orders", "method": {"name": "r²SCAN", "program": "dft", "known_error": "On oxides and halides that come out as metals without a U in our tests, it told rightly whether a magnet has a net moment or is an antiferromagnet in 25 of 44, and gave moments to 32 of 38 that have no magnetic order. Its competing phases and elements may have used any of our builds. Put on one zero, their energies agreed within 0.13 meV per atom in nine of ten, but about one magnetic run in fifty ended in another state."}, "notes": ["The moments are spins alone, and a site's is that within a sphere whose radius is about 0.4 of its atom's shortest bond.", "The values with spin–orbit coupling rest on a further run, with no atom moved and the spins started along c. All the others leave it out.", "r²SCAN binds monovalent Cu in oxides too weakly against divalent Cu and the metal, by about 0.1 eV for each Cu atom in our test against measurement. So it makes Cu₂O unstable against CuO and Cu, though the real one is stable.", "Without a U, r²SCAN can turn an insulating oxide or halide with moments into a metal.", "r²SCAN can give a metal moments that are too large, or that the real one lacks, and can choose the wrong order."], "caution": "Some of these results are doubtful; see the notes after them.", "values": {"magnetic_order": "antiferromagnetic", "kind_of_order_is_decided_in_this_method": true, "net_moment_μB_per_formula_unit": 0.0, "site_moments_μB": {"Cu": [0.4, -0.4]}, "with_spin_orbit": {"sizes_of_spin_moments_μB": {"Cu": 0.42}}, "without_it_on_the_same_k_points": {"sizes_of_spin_moments_μB": {"Cu": 0.43}}, "list_of_orders": [{"order": "the ground state's order (spins opposed in all of the Cu–Cu pairs at 2.92 Å, all at 3.10 Å and all at 5.27 Å)", "energy_meV_per_magnetic_atom": -17.9}, {"order": "spins opposed in all of the Cu–Cu pairs at 2.92 Å, none at 3.10 Å and none at 5.27 Å", "energy_meV_per_magnetic_atom": -5.6}, {"order": "spins opposed in all of the Cu–Cu pairs at 2.92 Å, none at 3.10 Å and all at 5.27 Å", "energy_meV_per_magnetic_atom": -5.1}, {"order": "spins opposed in none of the Cu–Cu pairs at 2.92 Å, none at 3.10 Å and all at 5.27 Å", "energy_meV_per_magnetic_atom": -1.7}, {"order": "parallel spins", "energy_meV_per_magnetic_atom": 0}]}, "structure": {"cell": {"a": 2.933, "b": 3.09, "c": 5.248}, "sites": [["Cu", "1a", 0, 0, 0], ["Pt", "1h", 0.5, 0.5, 0.5], ["O", "2s", 0.5, 0, 0.248]], "relaxed_in": "r²SCAN", "starting_structure": "a calculated one from the Alexandria database"}, "ground_state": {"method": "r²SCAN", "program": "dft", "energy_above_hull_meV_per_atom": 62}, "notes_on_the_results": {"notes": ["By their coarse meshes of k-points, the list's energies can be several meV off.", "The crystal lies 62 meV per atom above another structure of this formula, one from the Materials Project in space group Pmna.", "Spins are opposed in all of the Cu–Cu pairs at 2.93 Å and in all at 3.09 Å. The spins form alternating (111) layers, 2.0 Å apart.", "This is the lowest state found from ten collinear starts. The list's distances and energies, per Cu, are from rougher runs with fewer k-points, on the structure relaxed from parallel spins. With the two compared states relaxed and with the full k-points, this state lies 11.2 meV per Cu below parallel spins. The list leaves out further states, from +0.2 up."]}}